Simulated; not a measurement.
{"formula": "C20H26O16Zn2", "space_group": "P-1", "property": "refractive index and optical absorption", "method": {"name": "r²SCAN+rVV10 by independent particles, moved to HSE06's gap, without excitons, local fields, phonons or spin–orbit coupling", "program": "dft", "known_error": "In our tests on 54 crystals with direct gaps over 1.2 eV, it missed the refractive index measured below the gap by 3% on average, while Abbe numbers were about a quarter too high, and absorption near the edge was often only half the measured."}, "notes": ["Local fields would lower the index and the absorption most for light polarised perpendicular to its layers. In our tests on four layered semiconductors, that index less the one within the layers was 0.2 to 0.6 too high, so a large birefringence may be half the real one, and a small one many times too small or of the wrong sign.", "The onsets share the error of HSE06's gap. In our tests on 150 semiconductors to which it gave 1 to 4 eV, HSE06 missed the measured gap by 0.3 eV on average, and was up to about 1 eV too narrow in ionic ones.", "Coordinates of k are in the reciprocal axes of the conventional cell.", "The remaining notes are on the crystal's structure and ground state.", "The gap in r²SCAN+rVV10 is typically 20 to 30% too narrow, by our tests."], "structure": {"cell": {"a": 7.463, "b": 8.517, "c": 9.755, "alpha": 68.81, "beta": 77.68, "gamma": 85.86}, "sites": [["Zn", "2i", 0.0336, 0.1458, 0.1134], ["H", "2i", 0.1035, 0.1258, 0.5595], ["H", "2i", 0.1724, 0.5813, 0.9759], ["H", "2i", 0.2554, 0.5138, 0.6967], ["H", "2i", 0.2828, 0.6057, 0.2282], ["H", "2i", 0.3162, 0.8908, 0.0787], ["H", "2i", 0.2473, 0.8074, 0.5998], ["H", "2i", 0.2969, 0.7385, 0.899], ["H", "2i", 0.2783, 0.887, 0.2434], ["H", "2i", 0.3724, 0.0609, 0.3874], ["H", "2i", 0.4144, 0.0375, 0.6422], ["H", "2i", 0.4362, 0.3056, 0.0259], ["H", "2i", 0.4383, 0.1138, 0.0851], ["H", "2i", 0.466, 0.7094, 0.5866], ["C", "2i", 0.1485, 0.1933, 0.802], ["C", "2i", 0.1599, 0.3063, 0.2595], ["C", "2i", 0.153, 0.2523, 0.5312], ["C", "2i", 0.1825, 0.3083, 0.6419], ["C", "2i", 0.1878, 0.3617, 0.382], ["C", "2i", 0.2413, 0.473, 0.6065], ["C", "2i", 0.2525, 0.5238, 0.3449], ["C", "2i", 0.2772, 0.5801, 0.4571], ["C", "2i", 0.3756, 0.8007, 0.5233], ["C", "2i", 0.4684, 0.9704, 0.4439], ["O", "2i", 0.0816, 0.164, 0.2984], ["O", "2i", 0.1283, 0.2613, 0.8999], ["O", "2i", 0.146, 0.0364, 0.8315], ["O", "2i", 0.1881, 0.6874, 0.8901], ["O", "2i", 0.2151, 0.3968, 0.1248], ["O", "2i", 0.2669, 0.9579, 0.141], ["O", "2i", 0.3362, 0.7421, 0.411], ["O", "2i", 0.479, 0.7884, 0.9644]], "relaxed_in": "r²SCAN+rVV10", "starting_structure": "a measured one from the Crystallography Open Database"}, "values": {"refractive_index_at_long_wavelengths": 1.71, "electronic_permittivity": 2.93, "refractive_index_at_589_nm": 1.75, "refractive_index_at_589_nm_by_polarisation": {"at 22° from a": 1.53, "at 24° from b": 1.86, "at 39° from c": 1.86}, "birefringence_at_long_wavelengths": 0.294, "birefringence_at_589_nm": 0.331, "abbe_number": 23, "onset_of_direct_absorption_at_1_per_μm_eV": 4.11, "onset_above_band_gap_eV": 0.42, "onset_of_direct_absorption_at_10_per_μm_eV": 4.16, "direct_absorption_at_589_nm_per_μm": 0, "efficiency_of_an_ideal_solar_cell_0.5_μm_thick_by_direct_absorption_percent": 0.1}, "ground_state": {"method": "r²SCAN+rVV10", "program": "dft", "energy_above_hull_meV_per_atom": 138, "magnetic_order": "none"}, "notes_on_the_results": {"notes": ["Every transition is moved up by 0.78 eV, which makes the least direct gap 3.73 eV, as in HSE06. The band gap in HSE06 is 3.69 eV, and without phonons nothing is absorbed between the two.", "The transition across r²SCAN+rVV10's least direct gap, at a point near k = (0.54, 0.24, 0.42), is forbidden or nearly so: its Kane energy 2|p|²/m is under 0.01 eV. The first transition at that point whose mean Kane energy is 1 eV or more lies 1.38 eV higher.", "Direct absorption that is under 1 per μm, but can still matter in a thick piece, begins at the least direct gap of 3.73 eV.", "Some polarisation reaches 1 per μm at 3.98 eV, and at 5.04 eV all of them do, a spread of 1.06 eV. The first polarisation lies at 22° from c and the last at 30° from a, 84° apart. In between, the strongest absorption falls back to 0.89 per μm, at 4.32 eV.", "Up to 11 eV, the mean ε₂, smoothed, has 6 peaks, of which the lowest in energy and the most prominent are 1.5 at 4.4 eV, 2.3 at 5.0 eV, 3.0 at 5.6 eV and 1.9 at 6.8 eV."]}, "run_times": {"this_property": ["HSE06 single point with band energies (64 atoms, 18 k-points, bands at 7 k-points): 53 s on 32 vCPUs (AMD EPYC).", "r²SCAN+rVV10 single point with independent-particle optics, 2 runs (64 atoms, 36 k-points): 33 s (1 k-point for the optics, 87 empty bands) and 9.3 min (144 empty bands) on 16 vCPUs (AMD EPYC).", "Together these used 3.1 vCPU-hours."]}}